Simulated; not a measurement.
{"material": "Pd5InP", "space_group": "P4/mmm (123)", "method": "Plane-wave PAW DFT in our DFT code, on a perfect, fully ordered crystal, which may really be disordered, or stable only at another pressure or temperature. The main method, r²SCAN, relaxed it at 0 K within its space group, and searched its primitive cell for a lower electronic or magnetic state. Its Fermi surface is in r²SCAN, PBEsol, LAK (the meta-GGA of Lebeda, Aschebrock and Kümmel), HSE06 and r²SCAN with spin–orbit coupling, all from that structure and any moments, with no further search. Spin–orbit coupling is left out unless it's named. The interpolated bands were cut into sheets at a row of energies, for a thermal mean at 295 K, and Chambers's formula was summed over the electrons' semiclassical orbits on them, without magnetic breakdown. Except in any section on phonons, the scattering isn't calculated. Every state is assumed to have either the same mean free path λ or the same relaxation time, whose size then cancels from the weak-field Hall coefficient.", "definitions": "The Hall tensor R is that of E = (R B) × J, and is negative for electrons. Its mean is a third of its trace. The Hall density is 1/|eR|, from that mean, and counts the carriers only for a single round pocket. ρλ is the resistivity times an equal path, and its mean is that of the mean conductivity. The Hall mobility is the size of the mean R over the mean resistivity, so in an anisotropic metal it mixes directions. It's left out where the anisotropy is extreme, or puts it above the mobility for every choice of axes. The ballistic conductance is per area of the named plane. x lies along a, y in the plane of a and b, and z at right angles to both.", "tests": "Our tests, as shares of a Hall tensor's largest component (or of 0.5e-10 m³/C, if that is more), for assumed scattering: in the main method, finer meshes and sheets moved about 4,000 metals' tensors at 0 K by a median 0.3%, about one in 100 by over 10%, and the worst by 56%. Our own sum over the triangles stands in for the orbits where the usual sheets failed, where ρλ differs over tenfold between directions, or where the tensors at 0 and 295 K lie very far apart. In PBEsol, VASP with BoltzTraP2 repeated 131 cells of up to 8 atoms within a median 2.5% for equal paths and 5% for equal times, though a tenth were over about 20% off, and the worst 73%. The finer settings moved the mean transverse magnetoresistance at 100 T nm by a median 0.3% of itself and up to 20%, where it's over 0.001%. HSE06's k-mesh is twice as coarse as the others', and neither it nor the phonons' meshes were tested.", "lab_check": "Our Hall coefficients missed their lab check, which was fixed beforehand for equal paths. In 15 nonmagnetic compounds at room temperature, two of them silicides and none an aluminide, the main method's differed from the measured ones by a median 59%, with one sign wrong, and 5 of 14 elements' signs were wrong too. For equal times the compounds' differed by 57%, with no sign wrong. With the phonons' own scattering they differed by 39%, with no sign wrong, in the 14 that gave a value. Most of the measurements are of films or were read off figures, and three doubtful ones were left out. Other studies of three of our worst misses, which we looked for only afterwards, differ from those used by up to tenfold and lie nearer to ours, so these figures may overstate our errors up to twofold.", "series": ["Crystals in P4/mmm with 1 P, 1+4 Pd and 1 X in the primitive cell: Hall coefficients", "Crystals in P4/mmm with 1 In, 1+4 Pd and 1 X in the primitive cell: Hall coefficients"], "doubts": ["Some of these results are doubtful; see the notes after them."], "with_the_phonons'_scattering": {"method": "The linearised Boltzmann equation was solved at 295 K, at each functional's own 0 K lattice and without spin–orbit coupling, with harmonic phonons and their couplings from density-functional perturbation theory. It leaves out thermal expansion, anharmonicity, defects and all other scattering. The mean free path is ρλ over the resistivity, averaged over three axes.", "by_method": {"r²SCAN": {"Hall_coefficient_1e-10_m3_C": {"field along a": 2.07, "field along c": 6.96, "mean": 3.7}, "resistivity_uohm_cm": {"along a": 15.2, "along c": 9.48, "mean": 12.6}, "mean_free_path_nm": 23.7, "Hall_mobility_cm2_V_s": 29.0, "cell_lengths_A": [3.948, 3.948, 6.963]}}, "the_resistivity's_lab_check": "This method missed its lab check. At room temperature the main method differed from the measured phonon-limited resistivities of 10 compounds by a factor of 1.6 on average (7 too low). Studies of one compound can differ by 70%. It differed from 16 less certain values, most of which include defects' resistance, by a factor of 1.9 on average (15 too low)."}, "Hall_coefficient_at_295_K_for_assumed_scattering_1e-10_m3_C": {"r²SCAN": {"equal_mean_free_paths": {"field along a": -2.52, "field along c": 5.68, "mean": 0.218}, "equal_relaxation_times": {"field along a": 2.32, "field along c": 4.5, "mean": 3.04}}, "PBEsol": {"equal_mean_free_paths": {"field along a": -2.72, "field along c": 6.67, "mean": 0.413}, "equal_relaxation_times": {"field along a": 2.5, "field along c": 4.93, "mean": 3.31}}, "LAK": {"equal_mean_free_paths": {"field along a": -2.12, "field along c": 4.22, "mean": -0.003}, "equal_relaxation_times": {"field along a": 2.11, "field along c": 3.82, "mean": 2.68}}, "HSE06": {"equal_mean_free_paths": {"field along a": -3.03, "field along c": 5.3, "mean": -0.255}, "equal_relaxation_times": {"field along a": 2.44, "field along c": 4.62, "mean": 3.16}}, "r²SCAN with spin–orbit coupling": {"equal_mean_free_paths": {"field along a": -2.56, "field along c": 4.51, "mean": -0.202}, "equal_relaxation_times": {"field along a": 2.14, "field along c": 3.18, "mean": 2.49}}}, "its_mean_for_equal_paths": {"sign": "The methods disagree on its sign.", "range_across_methods_1e-10_m3_C": 0.668, "as_percent_of_their_mean_size": 310.0, "equal_times_give_the_opposite_sign_in": ["HSE06", "r²SCAN with spin–orbit coupling"]}, "by_band_in_r²SCAN_for_equal_paths": {"about": "The bands near the Fermi level, upwards in energy, but for those with next to no part. Two that a screw axis sticks together on a face of the zone count as one.", "bands": [{"percent_of_the_conductivity": 49.0, "part_of_the_mean_Hall_coefficient_1e-10_m3_C": 7.26}, {"percent_of_the_conductivity": 51.0, "part_of_the_mean_Hall_coefficient_1e-10_m3_C": -7.04}]}, "magnetoresistance": {"about": "The rise of the resistivity in a field, in % and to no finer than 0.001, for equal paths. It depends only on the field times the path. A mean is over fields and currents along x, y and z. These values have no lab check.", "transverse_mean": {"r²SCAN": {"100 T nm": 1.0, "1000 T nm": 40.0}, "PBEsol": {"100 T nm": 1.0, "1000 T nm": 41.0}, "LAK": {"100 T nm": 1.0, "1000 T nm": 39.0}, "HSE06": {"100 T nm": 1.0, "1000 T nm": 39.0}, "r²SCAN with spin–orbit coupling": {"100 T nm": 1.0, "1000 T nm": 39.0}}, "longitudinal_mean": {"r²SCAN": {"100 T nm": 0.23, "1000 T nm": 9.3}, "PBEsol": {"100 T nm": 0.22, "1000 T nm": 9.4}, "LAK": {"100 T nm": 0.24, "1000 T nm": 9.1}, "HSE06": {"100 T nm": 0.23, "1000 T nm": 9.3}, "r²SCAN with spin–orbit coupling": {"100 T nm": 0.24, "1000 T nm": 9.6}}, "in_r²SCAN_at_100_T_nm": {"field along x": {"current along x": 0.3, "current along y": 1.5, "current along z": 0.86}, "field along y": {"current along x": 1.5, "current along y": 0.3, "current along z": 0.86}, "field along z": {"current along x": 0.74, "current along y": 0.74, "current along z": 0.081}}}, "Fermi_surface": {"r²SCAN": {"rho_lambda_1e-16_ohm_m2": {"along a": 36.2, "along c": 22.1, "mean": 29.9}, "mean_speed_1e5_m_s": 7.1, "ballistic_conductance_1e15_S_m2": {"(001)": 0.298, "(100)": 0.218, "(110)": 0.23, "(101)": 0.241, "(111)": 0.239}}, "PBEsol": {"rho_lambda_1e-16_ohm_m2": {"along a": 37.4, "along c": 21.9, "mean": 30.2}, "mean_speed_1e5_m_s": 6.83, "ballistic_conductance_1e15_S_m2": {"(001)": 0.298, "(100)": 0.212, "(110)": 0.224, "(101)": 0.238, "(111)": 0.234}}, "LAK": {"rho_lambda_1e-16_ohm_m2": {"along a": 34.9, "along c": 22.3, "mean": 29.3}, "mean_speed_1e5_m_s": 7.01, "ballistic_conductance_1e15_S_m2": {"(001)": 0.3, "(100)": 0.226, "(110)": 0.237, "(101)": 0.246, "(111)": 0.244}}, "HSE06": {"rho_lambda_1e-16_ohm_m2": {"along a": 37.6, "along c": 23.6, "mean": 31.4}, "mean_speed_1e5_m_s": 8.32, "ballistic_conductance_1e15_S_m2": {"(001)": 0.285, "(100)": 0.211, "(110)": 0.222, "(101)": 0.23, "(111)": 0.226}}, "r²SCAN with spin–orbit coupling": {"rho_lambda_1e-16_ohm_m2": {"along a": 36.6, "along c": 22.1, "mean": 30.0}, "mean_speed_1e5_m_s": 7.01, "ballistic_conductance_1e15_S_m2": {"(001)": 0.298, "(100)": 0.217, "(110)": 0.228, "(101)": 0.24, "(111)": 0.237}}}, "at_0_K": {"Hall_coefficient_1e-10_m3_C": {"r²SCAN": {"equal_mean_free_paths": {"field along a": -2.55, "field along c": 5.76, "mean": 0.223}, "equal_relaxation_times": {"field along a": 2.25, "field along c": 4.54, "mean": 3.02}}}, "largest_change_of_a_component_with_finer_meshes_and_sheets_in_r²SCAN": {"equal_mean_free_paths": {"1e-10_m3_C": 0.002, "percent_of_the_largest_component": 0.0}, "equal_relaxation_times": {"1e-10_m3_C": 0.015, "percent_of_the_largest_component": 0.3}}}, "copper_calculated_likewise": {"Hall_coefficient_at_295_K_1e-10_m3_C": {"with_the_phonons'_scattering": {"r²SCAN": -0.399, "PBEsol": -0.389, "RPBE": -0.477}, "equal_mean_free_paths": {"r²SCAN": -0.357, "PBEsol": -0.358, "LAK": -0.35, "HSE06": -0.375}, "equal_relaxation_times": {"r²SCAN": -0.452, "PBEsol": -0.453, "LAK": -0.444, "HSE06": -0.472}}, "transverse_magnetoresistance_at_100_T_nm_percent": {"r²SCAN": 0.027, "PBEsol": 0.027, "LAK": 0.027, "HSE06": 0.028}}, "structure_in_r²SCAN": {"conventional_cell": {"lengths_A": [3.9484, 3.9484, 6.9633], "angles_deg": [90.0, 90.0, 90.0]}, "primitive_vectors_A": [[3.9484, 0.0, 0.0], [0.0, 3.9484, 0.0], [0.0, 0.0, 6.9633]], "fractional_sites": [["Pd", 0.0, 0.0, 0.0], ["Pd", 0.0, 0.5, 0.2989], ["Pd", 0.5, 0.0, 0.2989], ["Pd", 0.0, 0.5, 0.7011], ["Pd", 0.5, 0.0, 0.7011], ["In", 0.5, 0.5, 0.0], ["P", 0.0, 0.0, 0.5]]}, "notes_on_the_results": {"doubts": ["For a field along at least one axis, the Hall coefficient's sign depends on the scattering.", "In r²SCAN its bands' parts of the mean Hall coefficient for equal paths nearly cancel, so unequal scattering could change even its sign."]}, "run_times": ["r²SCAN relaxation of the crystal, with a search for lower electronic states, in our DFT code (7 atoms): 68 s on 32 vCPUs (Intel Xeon).", "r²SCAN Fermi sheets at 295 K, with their orbits in a magnetic field, in our DFT code (7 atoms): 58 s on 16 vCPUs (AMD EPYC 9755).", "r²SCAN Fermi sheets at 0 K, with their orbits in a magnetic field, in our DFT code, 2 runs (7 atoms): 22 to 27 s each on 16 vCPUs (AMD EPYC 9755, Intel Xeon).", "PBEsol Fermi sheets at 295 K, with their orbits in a magnetic field, in our DFT code (7 atoms): 32 s on 16 vCPUs (Intel Xeon).", "LAK Fermi sheets at 295 K, with their orbits in a magnetic field, in our DFT code (7 atoms): 28 s on 16 vCPUs (AMD EPYC).", "HSE06 Fermi sheets at 295 K, with their orbits in a magnetic field, in our DFT code (7 atoms): 73 s on 16 vCPUs (Intel Xeon).", "r²SCAN with spin–orbit coupling Fermi sheets at 295 K, with their orbits in a magnetic field, in our DFT code (7 atoms): 187 s on 16 vCPUs (Intel Xeon).", "r²SCAN phonons and their Hall coefficient, in our DFT code (7 atoms): 2,758 s on 32 vCPUs (AMD EPYC)."]}